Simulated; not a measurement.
{"formula": "Mg4CdSe5", "space_group": "P3m1", "property": "Seebeck coefficient against doping and temperature", "of": {"carriers": "holes"}, "method": {"name": "Boltzmann equation at a constant relaxation time, on r²SCAN's bands with spin–orbit coupling and without rVV10", "program": "The DFT code and BoltzTraP2 26.3.1", "known_error": "In our only tests with gaps over 1 eV in r²SCAN, on three oxides and TiCoSb, whose gaps reach 2.2 eV, it fell short of all 14 measured coefficients, typically by a third. Our checks add no k-points between the lines that a note describes, so a value can occasionally be off by several times what they show, above all where many bands cross near an edge, as in a supercell."}, "notes": ["Each mass is that of one parabolic band with as many holes and the same conductivity or Seebeck coefficient.", "While one sign of carrier conducts, the coefficient depends on how the relaxation time changes with energy, and not on its length. The second set of values has scattering in proportion to the density of states, which in doped crystals missed measurements by more, nearly always falling short, and sometimes had the wrong sign.", "Doping only moves the Fermi level in the static crystal's bands, which is crude at 10²¹ per cm³. Phonon drag and polarons are left out, and whether the crystal can be so doped or so heated isn't calculated.", "The remaining notes are on the crystal's structure and ground state.", "The gap in r²SCAN+rVV10 is typically 20 to 30% too narrow, by our tests."], "caution": "Some of these results are doubtful; see the notes after them.", "values": {"net_doping_per_cm3": [1e+18, 1e+19, 1e+20, 1e+21], "seebeck_coefficient_microvolt_per_K": {"300 K": [387, 194, 82, 27], "600 K": [502, 309, 156, 53], "900 K": [584, 388, 213, 81]}, "seebeck_coefficient_with_scattering_by_density_of_states_microvolt_per_K": {"300 K": [355, 157, 13, 13], "600 K": [430, 234, 70, 19], "900 K": [493, 296, 122, 27]}, "seebeck_coefficient_by_axis_microvolt_per_K": {"a": {"300 K": [387, 194, 82, 27], "600 K": [502, 309, 156, 52], "900 K": [583, 388, 212, 79]}, "c": {"300 K": [null, null, null, null], "600 K": [null, null, null, null], "900 K": [null, null, null, null]}}, "conductivity_over_relaxation_time_1e18_per_ohm_m_s": {"300 K": [0.037, 0.35, 2.2, 17], "600 K": [0.027, 0.26, 2.1, 16], "900 K": [0.022, 0.22, 2.0, 16]}, "conductivity_over_relaxation_time_by_axis_1e18_per_ohm_m_s": {"a": {"300 K": [0.056, 0.52, 3.3, 26], "600 K": [0.041, 0.39, 3.2, 25], "900 K": [0.034, 0.33, 3.0, 23]}, "c": {"300 K": [null, null, null, null], "600 K": [null, null, null, null], "900 K": [null, null, null, null]}}, "fermi_level_below_the_valence_band_top_eV": {"300 K": [-0.07, 0.0, 0.12, 0.41], "600 K": [-0.19, -0.06, 0.09, 0.4], "900 K": [-0.34, -0.16, 0.05, 0.38]}, "conductivity_mass_in_electron_masses": {"300 K": [0.75, 0.81, 1.3, 1.7], "600 K": [1.0, 1.1, 1.3, 1.7], "900 K": [1.3, 1.3, 1.4, 1.8]}, "seebeck_mass_in_electron_masses": {"300 K": [0.44, 0.42, 0.62, 0.9], "600 K": [0.53, 0.55, 0.7, 0.9], "900 K": [0.67, 0.68, 0.77, 0.94]}, "highest_power_factor_over_relaxation_time_1e10_W_per_m_K2_s": {"300 K": 2.1, "600 K": 6.6, "900 K": 12}, "doping_at_that_power_factor_per_cm3": {"300 K": 3e+20, "600 K": 3e+20, "900 K": 4e+20}, "seebeck_coefficient_at_that_power_factor_microvolt_per_K": {"300 K": 62, "600 K": 101, "900 K": 125}, "with_a_coefficient_of_at_least_100_microvolt_per_K": {"highest_power_factor_over_relaxation_time_1e10_W_per_m_K2_s": {"300 K": 1.3}, "doping_at_that_power_factor_per_cm3": {"300 K": 1e+19}, "seebeck_coefficient_at_that_power_factor_microvolt_per_K": {"300 K": 167}}, "gap_of_these_bands_eV": 2.1}, "structure": {"cell": {"a": 4.232, "c": 34.205}, "sites": [["Mg", "1a", 0, 0, 0], ["Mg", "1a", 0, 0, 0.1974], ["Mg", "1a", 0, 0, 0.395], ["Mg", "1a", 0, 0, 0.5926], ["Mg", "1a", 0, 0, 0.7964], ["Mg", "1b", "1/3", "2/3", 0.0986], ["Mg", "1b", "1/3", "2/3", 0.2962], ["Mg", "1b", "1/3", "2/3", 0.4938], ["Cd", "1b", "1/3", "2/3", 0.6932], ["Cd", "1b", "1/3", "2/3", 0.8968], ["Se", "1a", 0, 0, 0.1222], ["Se", "1a", 0, 0, 0.3198], ["Se", "1a", 0, 0, 0.5174], ["Se", "1a", 0, 0, 0.7212], ["Se", "1a", 0, 0, 0.9248], ["Se", "1b", "1/3", "2/3", 0.0234], ["Se", "1b", "1/3", "2/3", 0.221], ["Se", "1b", "1/3", "2/3", 0.4186], ["Se", "1b", "1/3", "2/3", 0.6158], ["Se", "1b", "1/3", "2/3", 0.8194]], "relaxed_in": "r²SCAN+rVV10", "starting_structure": "a calculated one from the Alexandria database"}, "ground_state": {"method": "r²SCAN+rVV10", "program": "dft", "energy_above_hull_meV_per_atom": 17, "magnetic_order": "none"}, "notes_on_the_results": {"notes": ["The bands have a gap of 2.10 eV, against a gap of 2.21 eV without spin–orbit coupling.", "The sums count the calculated bands' states within 1.2 eV of the band edges, with BoltzTraP2's limit on the Fermi function's argument (fd._FD_XMAX) set to 60. For the second set, our script finds the mean squared velocity at each energy in bins of 0.005 meV, on up to eight randomly shifted k-meshes.", "BoltzTraP2 interpolated the bands from 247 k-points that symmetry leaves distinct, and misses further points near the edges by about 1 meV. The crystal's lattice planes lie up to 34.2 Å apart, so each k-point near a band edge was put on a line of 16 across the zone, at right angles to those planes. As a check, the sums were repeated with lines of half as many, and with a Fourier series that is smoother from one line to the next, each time with other random shifts. That changes the given tables of Seebeck coefficients and conductivities by 5% or less, with a coefficient's size taken as at least 86 μV/K and at most 500. Any that it changes by over 5%, or doesn't give, is null, as is an axis's coefficient wherever its conductivity is. So is any mass or power factor that rests on one, or itself changes by over 10%, or whose best doping isn't settled.", "The values without an axis are for grains of all orientations side by side. It can conduct under 5% as well along c as it does at best, so the coefficient there is of little use.", "The highest power factor is sought among the dopings of 10¹⁷ to 10²¹ per cm³ that give the coefficient the carriers' own sign, and leave the Fermi level within 0.5 eV of the gap. At 300 K its coefficient is under 100 μV/K in size, so the carriers' own conduction of heat would leave a poor thermoelectric."]}, "run_times": {"this_property": ["r²SCAN single point (20 atoms, 36 k-points): 20 s on 4 vCPUs (AMD EPYC).", "r²SCAN single point (20 atoms, 144 k-points): 17 s on 16 vCPUs (AMD EPYC).", "r²SCAN single point with band energies (20 atoms, 36 k-points, bands at 26 k-points): 16 s on 16 vCPUs (AMD EPYC).", "r²SCAN single point with band energies (20 atoms, 36 k-points, bands at 6 k-points): 25 s on 4 vCPUs (AMD EPYC).", "r²SCAN+SOC single point with band energies, 3 runs (20 atoms, 36 k-points): from 31 s (bands at 18 k-points) to 68 s (bands at 34 k-points) on 16 vCPUs (AMD EPYC), summing to 2.2 min.", "r²SCAN+SOC single point with band energies, 2 runs (20 atoms, 36 k-points, bands at 103 k-points): 3.8 min each on 16 vCPUs (Intel Xeon).", "BoltzTraP2, band interpolation and Boltzmann transport, 3 runs (20 atoms, 44 bands): from 63 s (131 irreducible k-points) to 3.5 min (247 irreducible k-points) on 4 vCPUs (AMD EPYC), summing to 7.8 min.", "Together these used 3.3 vCPU-hours."]}}